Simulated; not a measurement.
{"formula": "La2Pt4AuSb3", "space_group": "P-4m2", "property": "optical response and colour of a metal", "method": {"name": "r²SCAN", "program": "dft", "known_error": "In our tests on 21 metals, its reflectance near 633 nm missed the measured one by 4 percentage points in the median, but by 19 to 28 in copper, TiN and AuAl₂, and in an earlier test by 38 in VN."}, "notes": ["The spectrum is that of independent particles, without local fields or spin–orbit coupling. The free electrons' damping isn't calculated, but taken as 0.1 eV. The transitions between bands are smeared by 0.1 eV, and their lifetimes, which would smooth peaks and dips, are left out.", "A reflectance is a flat surface's at normal incidence, and the colour is that of its mirror reflection in daylight. They and ε are means over polarisations. The film is free-standing and has that mean ε, and the sunlight is AM1.5G. The sphere is far smaller than the wavelength, and a value for a range is a mean over photon energy.", "r²SCAN misplaces the f levels of La, so the transitions from or to them are unreliable.", "The lowest plasmon is taken as the first energy at which ε₁ rises through zero with an ε₂ under 2, or under 5 if that zero is sharp. The strongest peak of energy loss can lie far higher. Over 8 eV ε₁ often grazes zero, so the plasmon can be many eV wide, and another zero could have counted. Its energy hasn't been tested against measurement."], "values": {"unscreened_plasma_energy_of_free_electrons_eV": 3.64, "least_unscreened_plasma_energy_over_polarisations_eV": 2.14, "polarisation_of_plasmon_and_onset": "across c", "lowest_plasmon_eV": 12.39, "interband_onset_eV": null, "reflectance_percent": {"450 nm": 46, "550 nm": 49, "633 nm": 50, "650 nm": 50}, "permittivity_at_633_nm": {"ε1": 2.7, "ε2": 18}, "interband_ε2": {"0.5 eV": 59, "0.75 eV": 34, "1 eV": 21, "1.25 eV": 19, "1.5 eV": 18, "2 eV": 17, "3 eV": 11, "5 eV": 7.8}, "colour_CIELAB": {"L*": 75, "a*": -1, "b*": 3, "C*": 3}, "sunlight_absorbed_by_an_opaque_piece_percent": 47, "daylight_through_a_10_nm_film_percent": 27, "width_of_hyperbolic_range_eV": 0.0, "absorption_of_a_small_sphere_in_water_um2_per_um3": {"400 to 700 nm": 17, "700 to 1350 nm": 6.8}, "mean_interband_ε2_from_800_to_2500_nm": 27}, "structure": {"cell": {"a": 4.64, "c": 10.428}, "sites": [["La", "2g", 0, 0.5, 0.247], ["Pt", "1a", 0, 0, 0], ["Pt", "1b", 0.5, 0.5, 0], ["Pt", "2g", 0, 0.5, 0.6269], ["Au", "1c", 0.5, 0.5, 0.5], ["Sb", "1d", 0, 0, 0.5], ["Sb", "2g", 0, 0.5, 0.8723]], "relaxed_in": "r²SCAN", "starting_structure": "a calculated one from the Alexandria database"}, "ground_state": {"method": "r²SCAN", "program": "dft", "energy_above_hull_meV_per_atom": 29, "magnetic_order": "none"}, "notes_on_the_results": {"notes": ["The free electrons' plasma energy is 3.64 eV (4.2 across c and 2.1 along c). The plasmon is given for light polarised across c, where the crystal conducts best. That polarisation's ε₁ first rises through zero at 1.07 eV, but with an ε₂ of 16 that is too damped to count as a plasmon. The lowest zero that is sharp, or has little loss, is the plasmon at 12.39 eV.", "For light polarised across c, the ε₂ of the transitions between bands is already over 1 at 0.3 eV, the lowest energy that is looked at, so no onset is given. A clear window, in which it stays under 1 just above the plasmon, is looked for only where the plasmon lies under 5 eV.", "At 633 nm, depending on the polarisation, it reflects 52% across c and 45% along c, a contrast of 6 points by the unrounded values.", "The absorption of a small sphere of it in water has no strong, clear peak between 0.5 and 5 eV, but rises to 55 μm² per μm³ by 5 eV. The sphere's plasmon needs ε₁ near −3.5 and a small ε₂.", "From 1.08 eV to 1.83 eV, ε₁ is negative for one polarisation and positive for another, and that is the widest of several such stretches. But to count as hyperbolic it has to be larger in size than ε₂ in both, and no such range is 0.05 eV wide. Within that stretch it comes nearest at 1.64 eV, where ε is 7.6 + 19i across c and −4.7 + 16i along c."]}, "run_times": {"this_property": ["r²SCAN single point with independent-particle optics (10 atoms, 294 k-points, 147-point k-mesh for the optics, 189 bands, k·p interpolation between the k-points): 2.1 min on 4 vCPUs (AMD EPYC)."]}}